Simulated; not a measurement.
{"fragment": "Zn(dmap)", "formula": "ZnC5H12NO", "abbreviations": {"dmap": "1-dimethylamino-2-propoxide, C5H12NO"}, "face": "Cu(111)", "about": "Part of a network of reactions for the thermal atomic layer deposition of Cu on itself. The slab was cut from the crystal at rev-vdW-DF2's lattice (a = 3.608 Å), and is 6.2 Å thick, with its lowest 50% of atoms held. In rev-vdW-DF2's tests of this slab with Cl, CO and an adatom, a finer k-mesh than the energies' moved an energy of adsorption by up to 0.02 eV (1.4%), a wider cell (where the site was the same) by 0.03 eV (2.2%), and more held layers by 0.04 eV (3.0%), where the percentages are of those energies' mean size.", "method": "Plane-wave PAW DFT. rev-vdW-DF2 made the structures and vibrations, from starts that learned potentials proposed, and r²SCAN+rVV10, optB88-vdW and RPBE are single points on those structures. optB88-vdW is close kin to rev-vdW-DF2, so their agreement shows little, and RPBE has no dispersion, so it binds large fragments too weakly. A star marks what is adsorbed. Each fragment is alone in its cell on a clean face, where a film that grows is crowded and rough. Energies are electronic, with no zero-point energy unless they say so. The slab is Cu64, with its lowest 32 atoms held, in a cell of 0.90 nm² by 25 Å, with a dipole correction. Its k-mesh is 2×2 shifted for structures and 4×4 shifted for energies, which are extrapolated from a Gaussian smearing of 0.2 eV. Each energy had a search for lower electronic states. rev-vdW-DF2's also tested for a magnet, and the other methods have spin only where it found one. Free molecules and solids were relaxed in rev-vdW-DF2 too, in cells and meshes of their own, and each method has one cutoff for them and the slab. Atoms count as bonded within 1.22 times the sum of their covalent radii plus 0.1 Å, and hollows of different stacking aren't told apart. Wavenumbers are with the slab held still, so by the reduced mass the stretch of a bond to one of its atoms is too low, by up to about half where that atom is much the lighter.", "search": "The learned potential PET-MAD relaxed 112 starts, which were made by docking it at random sites. It then tried 96 changes to the lowest. Another learned potential relaxed 144 more starts. DFT relaxed 5 of the proposed structures.", "known_errors": ["Against 9 binding energies of H, O and small molecules on Ru, Rh and Ir, derived from measurements, the mean absolute error was 0.33 eV (29% of the mean size) in rev-vdW-DF2, 0.49 (43%) in r²SCAN+rVV10, 0.33 (29%) in optB88-vdW and 0.29 (25%) in RPBE. In rev-vdW-DF2, all of them were too strong. RPBE's error is mostly that of NH₃ and two alkanes, which it binds too weakly or not at all. In rev-vdW-DF2, 7 differences between them of over 0.2 eV (0.61 on average) were 25% off, and 100% had the right sign. So rev-vdW-DF2 missed our pass mark (0.2 eV and 25%, with differences under 50% off and 85% right in sign). Trends between faces are barely tested. No measured case had a halogen, a precursor or a large ligand, or was on Mo or a compound.", "In all 26 whole reactions that were checked against tabulated enthalpies (of metal halides, carbonyls and RuO₄), all four methods put the way from the gaseous precursor to the film too far uphill, by a mean 1.6 to 1.9 eV a molecule (47% to 57% of the mean size). Their spread doesn't show this error, and how it's shared among the steps is unknown.", "A random 75 early fragments were searched again, about three times as hard and from another seed. In rev-vdW-DF2 that found a state over 0.1 eV lower (3% of a mean formation energy) in 6 of them, by at most 0.8 eV. The larger ones among them had had about 50 to 65 starts on PET-MAD, where later ones have 112."], "formation_energy_eV": {"reaction": "Zn(solid) + 5 CH4(g) + H2O(g) + NH3(g) → Zn(dmap)* + 6.5 H2(g)", "rev-vdW-DF2": 3.33, "r²SCAN+rVV10": 3.62, "optB88-vdW": 3.11, "RPBE": 5.55, "range": "2.44 eV, 63% of their mean size (0.51 eV without RPBE)", "signs": "agree"}, "in_rev-vdW-DF2": {"bonded": "Zn to 3 Cu; O to 1 Cu", "bonds_to_the_slab_Å": {"Zn1–Cu(s)": [2.43, 2.45, 2.54], "O8–Cu(s)": [2.06]}, "own_bonds_Å": {"C2–C6": 1.52, "Zn1–O8": 2.01, "C6–O8": 1.42, "C6–C9": 1.53, "Zn1–N12": 2.14, "C9–N12": 1.49, "N12–C13": 1.48, "N12–C17": 1.47}, "bader_charge_e": 0.07, "bader_charges_e": {"Zn1": 0.6, "C2": 0.02, "C6": 0.53, "O8": -1.08, "C9": 0.29, "N12": -0.97, "C13": 0.29, "C17": 0.31}, "work_function_eV": {"clean": 5.02, "with_it": 3.23}, "d_band_centre_of_the_bonded_atoms_when_clean_eV": -2.44, "largest_move_of_a_slab_atom_Å": 0.19, "wavenumbers_cm-1": "37 43 49 69 84 114 145 149 178 214 222 234 255 260 293 346 402 452 474 502 556 817 841 896 919 986 1013 1056 1066 1086 1103 1157 1174 1231 1256 1287 1307 1337 1348 1393 1409 1422 1428 1429 1436 1441 1449 1457 2803 2893 2898 2903 2918 2971 2990 2994 2994 2998 3025 3033", "poses_and_their_eV_above_it_on_the_structures_mesh": [["Zn to 3 Cu; O to 1 Cu", 0.0], ["Zn to 3 Cu; O to 1 Cu", 0.07]], "structure_Å": "Zn1 0.00 0.00 1.90; C2 3.11 -2.21 3.71; H3 3.62 -1.29 4.06; H4 3.71 -2.63 2.88; H5 3.08 -2.95 4.52; C6 1.72 -1.87 3.20; H7 1.24 -2.81 2.84; O8 1.77 -0.92 2.16; C9 0.86 -1.27 4.32; H10 0.72 -1.99 5.16; H11 1.38 -0.38 4.71; N12 -0.47 -0.82 3.82; C13 -1.39 -1.96 3.63; H14 -1.59 -2.46 4.60; H15 -2.33 -1.60 3.19; H16 -0.95 -2.69 2.93; C17 -1.08 0.17 4.73; H18 -1.27 -0.27 5.72; H19 -0.41 1.04 4.83; H20 -2.04 0.51 4.30; Cu(s) 0.97 0.99 -0.09; Cu(s) -0.35 -1.35 -0.11; Cu(s) -1.55 0.89 0.09; Cu(s) 2.24 -1.31 0.19"}, "run_times": ["a search for a fragment's poses with the learned potential PET-MAD (84 atoms): 747 s on 16 vCPUs (AMD EPYC).", "relaxations with a learned potential, and not DFT (84 atoms): 28 s on one shared H100.", "rev-vdW-DF2 relaxation of a slab, 6 runs (64 to 84 atoms): 33 to 442 s each on 16 vCPUs (AMD EPYC, Intel Xeon).", "rev-vdW-DF2 single point on a slab, with a search for lower electronic states, 3 runs (64 to 84 atoms): 22 to 413 s each on 16 vCPUs (AMD EPYC).", "r²SCAN+rVV10 single point on a slab, with a search for lower electronic states, 2 runs (64 to 84 atoms): 210 to 838 s each on 16 vCPUs (AMD EPYC, Intel Xeon).", "optB88-vdW single point on a slab, with a search for lower electronic states, 2 runs (64 to 84 atoms): 73 to 259 s each on 16 vCPUs (Intel Xeon).", "RPBE single point on a slab, with a search for lower electronic states, 2 runs (64 to 84 atoms): 50 to 83 s each on 16 vCPUs (AMD EPYC).", "rev-vdW-DF2 force constants of an adsorbate by finite differences in the DFT code, 4 runs (84 atoms): 391 to 619 s each on 16 vCPUs (AMD EPYC, Intel Xeon)."]}